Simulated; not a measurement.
{"formula": "GeS2", "space_group": "P2_1/c", "property": "point defect", "of": {"defect": "Co on Ge's site", "site": ["Ge", "4e", 0.329, 0.1516, 0.7208]}, "method": {"name": "HSE06 supercell at one k-point, with the atoms held where r²SCAN+rVV10 left them after a search in PBEsol, and corrected for its size", "program": "VASP 6.6.1, with our DFT code for the band gap and the permittivities, and pydefect 0.10.1 for the correction", "known_error": "Twelve levels of V to Ni in five semiconductors, none an oxide or halide, lay 0.2 eV too near the valence band on average and up to 0.75."}, "notes": ["Charges from +1 to −3 were calculated, in a supercell of 96 atoms whose images lie 13.2 Å apart. There, at one mean-value k-point, away from Γ, VASP relaxed 28 defect structures with PBEsol, and then, with r²SCAN+rVV10, the best at each charge that the defect held. A relaxation stops, often at its first step in the second functional, once it is predicted to gain under 4 meV more in the first or 8 meV in the second, and that gain is counted. One that runs out of steps may have up to 50 meV left. The size correction (after Kumagai and Oba) uses a static permittivity of 4.2 to 8.0 by axis. Of three sites it is on the one that is lowest at a charge of −1, by 0.11 and 0.21 eV in PBEsol. Its other charges were started only there, and on another site its levels may differ. Of the four sites that Ge has, only three were calculated.", "Where Co has a partly filled d or f shell, its levels are less sure, since its structures and spins are r²SCAN's, and a hybrid too can misplace such a shell.", "Only the nearest neighbours are listed, so longer bonds may be left out.", "The remaining notes are on the crystal's structure and ground state.", "A real form can lie above another if it is made at high pressure or temperature. DFT can also misrank two forms, as r²SCAN puts rutile above anatase, and hcp Co above bcc.", "The gap in r²SCAN+rVV10 is typically 20 to 30% too narrow, by our tests."], "caution": "Some of these results are doubtful; see the notes after them.", "values": {"host_band_gap_eV": 3.47, "stable_charges": [1, 0, -1, -2], "transition_levels": [{"charges": "+1/0", "above_valence_band_eV": 0.04, "below_conduction_band_eV": 3.43}, {"charges": "0/-1", "above_valence_band_eV": 1.02, "below_conduction_band_eV": 2.45}, {"charges": "-1/-2", "above_valence_band_eV": 2.25, "below_conduction_band_eV": 1.22}]}, "structure": {"cell": {"a": 6.719, "b": 16.122, "c": 11.445, "beta": 90.79}, "sites": [["Ge", "4e", 0.1576, 0.1527, 0.279], ["Ge", "4e", 0.1734, 0.6925, 0.7761], ["Ge", "4e", 0.329, 0.1516, 0.7208], ["Ge", "4e", 0.3399, 0.5026, 0.7045], ["S", "4e", 0.0731, 0.1691, 0.5998], ["S", "4e", 0.1686, 0.6772, 0.2133], ["S", "4e", 0.1763, 0.6091, 0.622], ["S", "4e", 0.2213, 0.0364, 0.3779], ["S", "4e", 0.2727, 0.1129, 0.1053], ["S", "4e", 0.3293, 0.2442, 0.8633], ["S", "4e", 0.3332, 0.0257, 0.8006], ["S", "4e", 0.4202, 0.6677, 0.9019]], "relaxed_in": "r²SCAN+rVV10", "starting_structure": "a measured one from the Crystallography Open Database"}, "ground_state": {"method": "r²SCAN+rVV10", "program": "our DFT code", "energy_above_hull_meV_per_atom": 8, "magnetic_order": "none"}, "notes_on_the_results": {"notes": ["VASP then ran HSE06 on four of the defect's structures and on the perfect cell, with the atoms held. Those are the states that were stable in r²SCAN or might become so, and the hybrid hasn't tested any other charge. The valence-band top is the perfect cell's highest level, moved by r²SCAN's step from its k-point to the true top, and the gap of 3.5 eV is HSE06's by our DFT code.", "As the Fermi level rises through the gap, the defect's charge goes from +1 to 0, then −1, then −2. (+1/0) lies 0.04 eV above the valence-band top and 3.43 eV below the conduction-band bottom. (0/−1) lies 1.02 eV above the valence-band top and 2.45 eV below the conduction-band bottom. (−1/−2) lies 2.25 eV above the valence-band top and 1.22 eV below the conduction-band bottom.", "Counting from the valence-band top, the study from r²SCAN+rVV10's energies, in the same gap, has (+1/0) at 0.49 eV; (0/−1) at 1.40 eV; (−1/−2) at 2.58 eV.", "At a charge of −1, with four unpaired electrons and 78% of the atoms' spin on one Co, it has 4 S at 2.18 to 2.22 Å, where Ge had 4 S at 2.22 Å. At a charge of −2, with three unpaired electrons and 92% of the atoms' spin on one Co, it has 4 S at 2.24 to 2.27 Å, where Ge had 4 S at 2.22 Å. At a charge of 0, with three unpaired electrons and 82% of the atoms' spin on one Co, it has 4 S at 2.11 to 2.14 Å, where Ge had 4 S at 2.22 Å. At a charge of +1, it has 5 S at 2.09 to 2.38 Å, where Ge had 4 S at 2.22 Å, and lies 0.4 Å off the site, and one S atom has moved 1.1 Å towards the defect's site.", "The level (+1/0) lies so near the valence-band top that the charge +1 may not be stable. HSE06 often makes so wide a gap too narrow, by a few tenths of an eV or, in the widest, by over 2 eV, so levels may lie further from one edge or both than is given, and one just inside the true gap may be missed.", "The remaining notes are on the crystal's structure and ground state.", "The crystal lies 8 meV per atom above another structure of this formula, a measured one (COD 1528803) in space group I-42d, whose strongest bonds, judged by their lengths, form a three-dimensional network."]}, "run_times": {"this_property": ["Our DFT code, r²SCAN single point, 2 runs (48 atoms): 10 s (8 k-points) and 20 s (36 k-points) on 16 vCPUs (AMD EPYC).", "Our DFT code, r²SCAN single point with band energies, 3 runs (48 atoms): from 15 s (8 k-points, bands at 15 k-points) to 27 s (8 k-points, bands at 37 k-points) on 16 vCPUs (AMD EPYC), summing to 63 s.", "Our DFT code, HSE06 single point with band energies (48 atoms, 4 k-points, bands at 2 k-points): 3.3 min on 32 vCPUs (AMD EPYC).", "Our DFT code, r²SCAN DFPT Γ-point phonons, permittivity and Born charges with their ground state (48 atoms, 16 k-points, 16-point k-mesh for the density and further k-points of its own for the field's response): 8.4 min on 16 vCPUs (AMD EPYC).", "pydefect, finite-size charge corrections, 35 runs: 1 to 4 s each on 4 vCPUs, summing to 78 s.", "Its runs, timed or not, include those on the perfect crystal, and the semilocal search for the defect's structures."]}}